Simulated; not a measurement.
{"formula": "Cs2MnSnBr6", "space_group": "Fm-3m", "property": "refractive index and optical absorption", "method": {"name": "r²SCAN+U+rVV10 by independent particles, moved to HSE06's gap, without excitons, local fields, phonons or spin–orbit coupling", "program": "dft", "known_error": "We have no test on magnets, and in our tests on 54 other crystals with direct gaps over 1.2 eV, it missed the refractive index measured below the gap by 3% on average."}, "notes": ["In a magnet one shift for all transitions is crude, and those within an ion's own shell, which colour many such crystals, are missing. Its magnetic order, with its orbitals, has less symmetry than the given structure, and so adds to any difference between polarisations. Domains, or warmth, would average that part out.", "The onsets share the error of HSE06's gap. We have no test on such magnets, and in our tests on 44 magnetic insulators of 3d metals HSE06 missed the measured gap by 0.7 eV on average.", "The remaining notes are on the crystal's structure and ground state.", "In our tests on five chlorides and bromides, the gap in r²SCAN with a U was up to 1.5 eV too narrow.", "r²SCAN+U+rVV10 can choose the wrong magnetic order, or give one to a crystal that really has none."], "caution": "Some of these results are doubtful; see the notes after them.", "structure": {"cell": {"a": 11.146}, "sites": [["Cs", "8c", 0.25, 0.25, 0.25], ["Mn", "4a", 0, 0, 0], ["Sn", "4b", 0.5, 0.5, 0.5], ["Br", "24e", 0.2394, 0, 0]], "relaxed_in": "r²SCAN+U+rVV10 (U = 1.7 eV on Mn)", "starting_structure": "a calculated one from the Alexandria database"}, "values": {"refractive_index_at_long_wavelengths": 2.04, "electronic_permittivity": 4.16, "refractive_index_at_589_nm": 2.16, "abbe_number": 9.9, "onset_of_direct_absorption_at_1_per_μm_eV": 3.02, "onset_above_band_gap_eV": 0.3, "onset_of_direct_absorption_at_10_per_μm_eV": 3.38, "direct_absorption_at_589_nm_per_μm": 0, "efficiency_of_an_ideal_solar_cell_0.5_μm_thick_by_direct_absorption_percent": 4.5}, "ground_state": {"method": "r²SCAN+U+rVV10", "program": "dft", "energy_above_hull_meV_per_atom": 17, "magnetic_order": "antiferromagnetic"}, "notes_on_the_results": {"notes": ["Every transition is moved up by 0.42 eV, which makes the least direct gap 2.81 eV, as in HSE06. The band gap in HSE06 is 2.72 eV, and without phonons nothing is absorbed between the two.", "The transition across r²SCAN+U+rVV10's least direct gap is forbidden or nearly so: its Kane energy 2|p|²/m is under 0.01 eV. The first transition at that point whose mean Kane energy is 1 eV or more lies 0.61 eV higher.", "The polarisations' onsets lie close together: their spread, from where one reaches 1 per μm to where all do, is 0.05 eV.", "Up to 10 eV, the mean ε₂, smoothed by 0.1 eV, has peaks of 4.4 at 3.8 eV, 5.2 at 4.7 eV and 4.4 at 8.2 eV.", "Sunlight (AM1.5G) offers 3.8 mA/cm² above the band gap of 2.72 eV, of which a film 500 nm thick on a mirror, with no reflection at its front, absorbs 2.0 by direct transitions. With only the radiative loss of a perfect absorber with that gap, a film's efficiency would be 4.5%.", "The order of its spins splits polarisations that the given structure makes alike, so the spread of the onsets is unsure, and the birefringence may owe something to that order."]}, "run_times": {"this_property": ["HSE06 single point with band energies (20 atoms, 16 k-points, bands at 2 k-points, spin-polarised): 41 s on 16 vCPUs (Intel Xeon).", "PBEsol+U single point (20 atoms, 4 k-points, spin-polarised): 10 s on 4 vCPUs (Intel Xeon).", "HSE06 single point (20 atoms, 16 k-points, spin-polarised): 28 s on 16 vCPUs (Intel Xeon).", "r²SCAN+U+rVV10 single point with independent-particle optics (20 atoms, 64 k-points, 217 bands, k·p interpolation between the k-points, spin-polarised): 99 s on 16 vCPUs (Intel Xeon).", "r²SCAN+U+rVV10 single point with independent-particle optics (20 atoms, 64 k-points, 1 k-point for the optics, 51 empty bands, spin-polarised): 55 s on 16 vCPUs (Intel Xeon).", "Together these used 60 vCPU-minutes."]}}